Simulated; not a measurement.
{"material": "Zn₀.₃₁₂₅Cd₀.₆₈₇₅S/Ge on Ge(110)", "family": "junctions between semiconductors of different families", "design": {"substrate": "Ge", "face": "110", "first": "Zn0.3125Cd0.6875S", "second": "Ge"}, "junction": "Zn₀.₃₁₂₅Cd₀.₆₈₇₅S/Ge on Ge(110)", "substrate": "Ge", "face": "110", "method": "VASP. Each layer is strained to the substrate's lattice and relaxed in r²SCAN+rVV10. Its band edges are HSE06's, plus the shift that spin–orbit coupling gives the valence edge in r²SCAN. A superlattice of the two, relaxed in r²SCAN, lines them up. An alloy's conduction edge is the centre of its lowest unfolded valley. Its valence edge comes from the centre of its cell's three top levels, split again by the standard three-band formula, with its parents' calculated splitting under this strain and the cell's own strength of spin–orbit coupling.", "check_against_measurements": {"summary": "Against 14 measured junctions between families, the barrier for holes missed by 0.38 eV on average and by up to 0.75. Ten have germanium or its tin alloy as one side, six of them from one laboratory, and all ten steps came out too large in size. Only two join a III–V to a II–VI, and both came out about 0.2 eV too small. The other two, with silicon and copper chloride, came out 0.6 eV too small, and silicon-rich layers were left out of these rules after that was seen. Ten were measured on (001), where the offset depends on the interface's make-up, and all were calculated on (110). Barriers for electrons missed by 0.34 on average, their changes were no better than predicting none, and the gaps weren't scored.", "properties": {"barrier for holes": {"bar": "missed, with values 0.38 eV off on average against a bar of 0.34, though its error in a change is 0.17 where predicting no change has 0.49", "least_change_taken_as_resolved": "0.65 eV"}}, "failed": {"barrier for electrons": "an error in a change of 0.34 eV, against a bar of 0.17 and 0.33 for predicting no change"}}, "limits": "The atoms are at rest and the interfaces abrupt. Each layer is taken as coherent and uniform, whether or not it could be grown so. This method's gaps are mostly too small, by up to about 0.3 eV in cubic III–V compounds, 0.5 in cubic II–VI ones and 0.9 in ZnO, so it can close a narrow gap that is really open. Real interfaces between families mix and dope each other, which is left out. Against the centre of the top levels in cells of 256 atoms, in r²SCAN without spin–orbit coupling, an alloy's valence edge was mostly within 0.04 eV, but up to 0.12 too low in alloys of very unlike anions, whose highest, partly localised level lay up to 0.18 above it. The small cell also mixes the valleys, so the conduction edge can lie 0.3 eV above the cell's lowest level, and is then uncertain by about 0.1.", "definition": "A barrier is the step in energy that a carrier meets in passing from the first layer into the second, as the mean of the superlattice's two interfaces. For electrons it is the second layer's conduction edge less the first's, and for holes the first layer's valence edge less the second's.", "barriers_eV": {"HSE06": {"electrons": 0.318, "holes": -1.878}, "HSE06 with spin–orbit coupling": {"electrons": 0.318, "holes": -1.965}}, "alignment_as_calculated": "of type II, with electrons in the first layer and holes in the second, whose edges lie 0.40 eV apart (within the method's error of touching), though its smaller barrier is near enough to zero for the method's error to change the type", "first_layer": {"material": "Zn0.3125Cd0.6875S", "cell": "one special quasirandom structure of 32 atoms", "unstrained_a_by_Vegards_law_A": 5.709, "mean_strain_in_plane_percent": -1.03, "strain_along_growth_axis_percent": 0.9, "mean_tensile_stress_in_plane_GPa": -1.0, "mean_bond_lengths_A": {"Cd–S": 2.52, "Zn–S": 2.348}, "band_gap_eV": {"HSE06": 2.372, "HSE06 with spin–orbit coupling": 2.363}, "HSE06_valleys_above_conduction_edge_eV": {"Γ": [0.0], "L": [1.81, 1.81, 1.67, 1.68], "X": [2.0, 2.0, 1.89], "Δ": [2.12, 2.12, 2.04]}, "splitting_of_top_two_valence_bands_from_its_parents_under_this_strain_eV": 0.031, "small_cells_own_highest_level_above_the_valence_edge_eV": 0.011, "structure_before_relaxing": {"cell_A": [[7.99, 0.0, 0.0], [0.0, 11.3, 0.0], [0.0, 0.0, 8.124]], "symbols": ["Zn", "S", "Cd", "S", "Zn", "S", "Zn", "S", "Cd", "S", "Zn", "S", "Cd", "S", "Cd", "S", "Zn", "S", "Cd", "S", "Cd", "S", "Cd", "S", "Cd", "S", "Cd", "S", "Cd", "S", "Cd", "S"], "positions_A": [[0.0, 0.0, 1.016], [0.0, 1.412, 3.047], [1.998, 2.825, 3.047], [1.998, 4.238, 1.016], [0.0, 0.0, 5.078], [0.0, 1.412, 7.109], [1.998, 2.825, 7.109], [1.998, 4.238, 5.078], [0.0, 5.65, 1.016], [0.0, 7.062, 3.047], [1.998, 8.475, 3.047], [1.998, 9.888, 1.016], [0.0, 5.65, 5.078], [0.0, 7.062, 7.109], [1.998, 8.475, 7.109], [1.998, 9.888, 5.078], [3.995, 0.0, 1.016], [3.995, 1.412, 3.047], [5.993, 2.825, 3.047], [5.993, 4.238, 1.016], [3.995, 0.0, 5.078], [3.995, 1.412, 7.109], [5.993, 2.825, 7.109], [5.993, 4.238, 5.078], [3.995, 5.65, 1.016], [3.995, 7.062, 3.047], [5.993, 8.475, 3.047], [5.993, 9.888, 1.016], [3.995, 5.65, 5.078], [3.995, 7.062, 7.109], [5.993, 8.475, 7.109], [5.993, 9.888, 5.078]]}, "structure_after_relaxing": {"cell_A": [[7.99, 0.0, 0.0], [0.0, 11.3, 0.0], [0.0, 0.0, 8.146]], "symbols": ["Zn", "S", "Cd", "S", "Zn", "S", "Zn", "S", "Cd", "S", "Zn", "S", "Cd", "S", "Cd", "S", "Zn", "S", "Cd", "S", "Cd", "S", "Cd", "S", "Cd", "S", "Cd", "S", "Cd", "S", "Cd", "S"], "positions_A": [[0.042, 0.004, 1.021], [0.01, 1.19, 3.057], [1.97, 2.757, 3.043], [1.982, 4.077, 0.895], [0.048, 0.004, 5.09], [0.128, 1.246, 7.129], [1.973, 2.7, 7.155], [2.0, 4.039, 5.223], [0.045, 5.666, 1.026], [0.119, 7.169, 3.044], [1.974, 8.584, 3.029], [1.998, 9.987, 1.136], [0.053, 5.649, 5.074], [0.006, 7.091, 7.124], [1.983, 8.626, 7.152], [1.888, 9.889, 4.969], [3.955, 0.004, 1.02], [3.996, 1.293, 2.938], [6.031, 2.739, 3.038], [5.992, 4.222, 1.021], [3.95, 0.026, 5.105], [3.878, 1.351, 7.255], [6.027, 2.706, 7.147], [5.991, 4.185, 5.09], [3.936, 5.671, 1.028], [3.866, 7.201, 3.054], [6.003, 8.588, 3.025], [5.993, 10.123, 1.007], [3.943, 5.659, 5.077], [3.99, 7.122, 7.123], [6.009, 8.604, 7.153], [6.105, 10.028, 5.096]]}}, "second_layer": {"material": "Ge", "cell": "four atoms", "unstrained_a_by_Vegards_law_A": 5.65, "mean_strain_in_plane_percent": 0.0, "strain_along_growth_axis_percent": -0.0, "mean_tensile_stress_in_plane_GPa": -0.1, "mean_bond_lengths_A": {"Ge–Ge": 2.447}, "band_gap_eV": {"HSE06": 0.812, "HSE06 with spin–orbit coupling": 0.716}, "HSE06_valleys_above_conduction_edge_eV": {"L": [-0.0, -0.0, 0.0, 0.0], "Γ": [0.09], "Δ": [0.24, 0.24, 0.24], "X": [0.44, 0.44, 0.44]}, "r2SCAN_splitting_of_top_two_valence_bands_eV": 0.0, "structure_before_relaxing": {"cell_A": [[3.995, 0.0, 0.0], [0.0, 5.65, 0.0], [0.0, 0.0, 3.995]], "symbols": ["Ge", "Ge", "Ge", "Ge"], "positions_A": [[0.0, 0.0, 0.999], [0.0, 1.412, 2.996], [1.998, 2.825, 2.996], [1.998, 4.238, 0.999]]}, "structure_after_relaxing": {"cell_A": [[3.995, 0.0, 0.0], [0.0, 5.65, 0.0], [0.0, 0.0, 3.995]], "symbols": ["Ge", "Ge", "Ge", "Ge"], "positions_A": [[0.0, 0.0, 0.999], [0.0, 1.412, 2.996], [1.998, 2.825, 2.996], [1.998, 4.238, 0.999]]}}, "superlattice_before_relaxing": {"cell_A": [[7.99, 0.0, 0.0], [0.0, 11.3, 0.0], [0.0, 0.0, 32.273]], "symbols": ["Zn", "S", "Cd", "S", "Zn", "S", "Zn", "S", "Cd", "S", "Zn", "S", "Cd", "S", "Cd", "S", "Zn", "S", "Cd", "S", "Cd", "S", "Cd", "S", "Cd", "S", "Cd", "S", "Cd", "S", "Cd", "S", "Zn", "S", "Cd", "S", "Zn", "S", "Zn", "S", "Cd", "S", "Zn", "S", "Cd", "S", "Cd", "S", "Zn", "S", "Cd", "S", "Cd", "S", "Cd", "S", "Cd", "S", "Cd", "S", "Cd", "S", "Cd", "S", "Ge", "Ge", "Ge", "Ge", "Ge", "Ge", "Ge", "Ge", "Ge", "Ge", "Ge", "Ge", "Ge", "Ge", "Ge", "Ge", "Ge", "Ge", "Ge", "Ge", "Ge", "Ge", "Ge", "Ge", "Ge", "Ge", "Ge", "Ge", "Ge", "Ge", "Ge", "Ge", "Ge", "Ge", "Ge", "Ge", "Ge", "Ge", "Ge", "Ge", "Ge", "Ge", "Ge", "Ge", "Ge", "Ge", "Ge", "Ge", "Ge", "Ge", "Ge", "Ge", "Ge", "Ge", "Ge", "Ge", "Ge", "Ge", "Ge", "Ge", "Ge", "Ge", "Ge", "Ge"], "positions_A": [[0.042, 0.004, 1.021], [0.01, 1.19, 3.057], [1.97, 2.757, 3.043], [1.982, 4.077, 0.895], [0.048, 0.004, 5.09], [0.128, 1.246, 7.129], [1.973, 2.7, 7.155], [2.0, 4.039, 5.223], [0.045, 5.666, 1.026], [0.119, 7.169, 3.044], [1.974, 8.584, 3.029], [1.998, 9.987, 1.136], [0.053, 5.649, 5.074], [0.006, 7.091, 7.124], [1.983, 8.626, 7.152], [1.888, 9.889, 4.969], [3.955, 0.004, 1.02], [3.996, 1.293, 2.938], [6.031, 2.739, 3.038], [5.992, 4.222, 1.021], [3.95, 0.026, 5.105], [3.878, 1.351, 7.255], [6.027, 2.706, 7.147], [5.991, 4.185, 5.09], [3.936, 5.671, 1.028], [3.866, 7.201, 3.054], [6.003, 8.588, 3.025], [5.993, 10.123, 1.007], [3.943, 5.659, 5.077], [3.99, 7.122, 7.123], [6.009, 8.604, 7.153], [6.105, 10.028, 5.096], [0.042, 0.004, 9.167], [0.01, 1.19, 11.203], [1.97, 2.757, 11.189], [1.982, 4.077, 9.041], [0.048, 0.004, 13.237], [0.128, 1.246, 15.275], [1.973, 2.7, 15.301], [2.0, 4.039, 13.369], [0.045, 5.666, 9.172], [0.119, 7.169, 11.19], [1.974, 8.584, 11.175], [1.998, 9.987, 9.282], [0.053, 5.649, 13.22], [0.006, 7.091, 15.271], [1.983, 8.626, 15.298], [1.888, 9.889, 13.115], [3.955, 0.004, 9.166], [3.996, 1.293, 11.084], [6.031, 2.739, 11.185], [5.992, 4.222, 9.167], [3.95, 0.026, 13.251], [3.878, 1.351, 15.401], [6.027, 2.706, 15.294], [5.991, 4.185, 13.236], [3.936, 5.671, 9.174], [3.866, 7.201, 11.2], [6.003, 8.588, 11.171], [5.993, 10.123, 9.153], [3.943, 5.659, 13.224], [3.99, 7.122, 15.269], [6.009, 8.604, 15.3], [6.105, 10.028, 13.242], [7.99, 0.0, 17.291], [7.99, 1.412, 19.289], [1.998, 2.825, 19.289], [1.998, 4.238, 17.291], [7.99, 0.0, 21.287], [7.99, 1.412, 23.284], [1.998, 2.825, 23.284], [1.998, 4.238, 21.287], [7.99, 0.0, 25.282], [7.99, 1.412, 27.279], [1.998, 2.825, 27.279], [1.998, 4.238, 25.282], [7.99, 0.0, 29.277], [7.99, 1.412, 31.274], [1.998, 2.825, 31.274], [1.998, 4.238, 29.277], [7.99, 5.65, 17.291], [7.99, 7.062, 19.289], [1.998, 8.475, 19.289], [1.998, 9.888, 17.291], [7.99, 5.65, 21.287], [7.99, 7.062, 23.284], [1.998, 8.475, 23.284], [1.998, 9.888, 21.287], [7.99, 5.65, 25.282], [7.99, 7.062, 27.279], [1.998, 8.475, 27.279], [1.998, 9.888, 25.282], [7.99, 5.65, 29.277], [7.99, 7.062, 31.274], [1.998, 8.475, 31.274], [1.998, 9.888, 29.277], [3.995, 0.0, 17.291], [3.995, 1.412, 19.289], [5.993, 2.825, 19.289], [5.993, 4.238, 17.291], [3.995, 0.0, 21.287], [3.995, 1.412, 23.284], [5.993, 2.825, 23.284], [5.993, 4.238, 21.287], [3.995, 0.0, 25.282], [3.995, 1.412, 27.279], [5.993, 2.825, 27.279], [5.993, 4.238, 25.282], [3.995, 0.0, 29.277], [3.995, 1.412, 31.274], [5.993, 2.825, 31.274], [5.993, 4.238, 29.277], [3.995, 5.65, 17.291], [3.995, 7.062, 19.289], [5.993, 8.475, 19.289], [5.993, 9.888, 17.291], [3.995, 5.65, 21.287], [3.995, 7.062, 23.284], [5.993, 8.475, 23.284], [5.993, 9.888, 21.287], [3.995, 5.65, 25.282], [3.995, 7.062, 27.279], [5.993, 8.475, 27.279], [5.993, 9.888, 25.282], [3.995, 5.65, 29.277], [3.995, 7.062, 31.274], [5.993, 8.475, 31.274], [5.993, 9.888, 29.277]]}, "superlattice_after_relaxing": {"cell_A": [[7.99, 0.0, 0.0], [0.0, 11.3, 0.0], [0.0, 0.0, 32.273]], "symbols": ["Zn", "S", "Cd", "S", "Zn", "S", "Zn", "S", "Cd", "S", "Zn", "S", "Cd", "S", "Cd", "S", "Zn", "S", "Cd", "S", "Cd", "S", "Cd", "S", "Cd", "S", "Cd", "S", "Cd", "S", "Cd", "S", "Zn", "S", "Cd", "S", "Zn", "S", "Zn", "S", "Cd", "S", "Zn", "S", "Cd", "S", "Cd", "S", "Zn", "S", "Cd", "S", "Cd", "S", "Cd", "S", "Cd", "S", "Cd", "S", "Cd", "S", "Cd", "S", "Ge", "Ge", "Ge", "Ge", "Ge", "Ge", "Ge", "Ge", "Ge", "Ge", "Ge", "Ge", "Ge", "Ge", "Ge", "Ge", "Ge", "Ge", "Ge", "Ge", "Ge", "Ge", "Ge", "Ge", "Ge", "Ge", "Ge", "Ge", "Ge", "Ge", "Ge", "Ge", "Ge", "Ge", "Ge", "Ge", "Ge", "Ge", "Ge", "Ge", "Ge", "Ge", "Ge", "Ge", "Ge", "Ge", "Ge", "Ge", "Ge", "Ge", "Ge", "Ge", "Ge", "Ge", "Ge", "Ge", "Ge", "Ge", "Ge", "Ge", "Ge", "Ge", "Ge", "Ge"], "positions_A": [[0.032, -0.107, 0.972], [0.003, 0.927, 3.088], [1.974, 2.48, 3.037], [1.996, 4.014, 1.002], [0.036, -0.243, 5.112], [0.121, 1.006, 7.129], [1.971, 2.454, 7.145], [1.998, 3.777, 5.209], [0.015, 5.636, 0.925], [0.116, 6.934, 3.101], [1.969, 8.338, 2.987], [1.993, 9.762, 1.029], [0.048, 5.388, 5.098], [0.003, 6.839, 7.139], [1.977, 8.379, 7.1], [1.882, 9.659, 4.927], [3.961, -0.124, 0.906], [3.995, 1.01, 2.934], [6.022, 2.468, 2.966], [5.99, 4.046, 0.982], [3.948, -0.217, 5.125], [3.877, 1.113, 7.263], [6.023, 2.469, 7.092], [5.985, 3.926, 5.018], [3.975, 5.654, 0.972], [3.87, 6.991, 3.138], [6.009, 8.344, 2.983], [5.994, 9.864, 0.902], [3.939, 5.402, 5.11], [3.983, 6.871, 7.144], [6.003, 8.348, 7.113], [6.099, 9.783, 5.063], [0.035, -0.25, 9.15], [0.006, 0.929, 11.185], [1.97, 2.491, 11.138], [1.973, 3.841, 9.02], [0.035, -0.262, 13.218], [0.12, 1.173, 15.188], [1.963, 2.706, 15.347], [1.998, 3.824, 13.278], [0.031, 5.429, 9.201], [0.116, 6.943, 11.21], [1.971, 8.359, 11.142], [1.993, 9.735, 9.239], [0.047, 5.412, 13.23], [0.007, 6.83, 15.348], [1.987, 8.462, 15.339], [1.886, 9.636, 13.088], [3.951, -0.247, 9.167], [3.99, 1.016, 11.101], [6.022, 2.467, 11.108], [5.983, 3.978, 9.115], [3.953, -0.232, 13.296], [3.895, 1.301, 15.355], [6.054, 2.753, 15.34], [5.991, 3.972, 13.11], [3.93, 5.43, 9.202], [3.863, 6.978, 11.213], [5.999, 8.359, 11.137], [5.987, 9.873, 9.114], [3.946, 5.415, 13.214], [3.991, 6.849, 15.32], [6.006, 8.432, 15.388], [6.102, 9.755, 13.233], [8.01, 0.152, 17.341], [7.997, 1.687, 19.273], [2.0, 3.091, 19.327], [1.984, 4.277, 17.202], [7.99, 0.228, 21.26], [7.994, 1.646, 23.27], [2.001, 3.063, 23.305], [1.999, 4.494, 21.319], [7.996, 0.245, 25.286], [7.995, 1.671, 27.277], [2.0, 3.082, 27.315], [2.0, 4.479, 25.302], [7.993, 0.267, 29.273], [7.999, 1.469, 31.399], [1.998, 2.88, 31.231], [1.999, 4.48, 29.342], [8.016, 5.727, 17.393], [8.001, 7.318, 19.271], [2.004, 8.727, 19.345], [2.007, 10.057, 17.316], [7.991, 5.902, 21.28], [7.994, 7.315, 23.277], [2.001, 8.724, 23.331], [2.003, 10.127, 21.337], [7.995, 5.89, 25.259], [7.992, 7.281, 27.26], [2.0, 8.694, 27.326], [2.002, 10.127, 25.333], [7.988, 5.894, 29.267], [7.985, 7.272, 31.266], [2.0, 8.646, 31.213], [2.001, 10.168, 29.292], [3.981, 0.166, 17.403], [3.995, 1.691, 19.315], [5.996, 3.085, 19.356], [6.001, 4.375, 17.307], [4.003, 0.231, 21.285], [4.0, 1.65, 23.281], [5.998, 3.062, 23.328], [5.998, 4.486, 21.344], [3.997, 0.245, 25.285], [3.996, 1.675, 27.264], [5.996, 3.079, 27.32], [5.998, 4.483, 25.315], [3.996, 0.269, 29.247], [3.986, 1.466, 31.363], [5.992, 2.869, 31.241], [5.995, 4.465, 29.347], [3.966, 5.715, 17.358], [3.991, 7.304, 19.254], [5.993, 8.727, 19.312], [5.989, 10.095, 17.299], [4.002, 5.899, 21.274], [3.999, 7.314, 23.275], [5.997, 8.723, 23.322], [5.995, 10.112, 21.32], [3.998, 5.889, 25.261], [3.999, 7.28, 27.265], [5.996, 8.697, 27.3], [5.996, 10.133, 25.316], [4.001, 5.894, 29.277], [4.003, 7.266, 31.284], [5.993, 8.659, 31.169], [5.993, 10.171, 29.256]]}, "run_times": ["r²SCAN+rVV10 relaxation of a strained layer in VASP, 2 runs (4 to 32 atoms): 65 to 2,063 s each on 16 vCPUs (AMD EPYC, Intel Xeon).", "r²SCAN and HSE06 levels of a strained layer in VASP, 2 runs (4 to 32 atoms): 246 to 1,763 s each on 16 vCPUs (AMD EPYC, Intel Xeon).", "r²SCAN levels of a strained layer, without and with spin–orbit coupling, in VASP, 2 runs (4 to 32 atoms): 62 to 617 s each on 16 vCPUs (AMD EPYC, Intel Xeon).", "r²SCAN relaxation of the superlattice in VASP, 2 runs (128 atoms): 1,733 to 4,393 s each on 60 vCPUs (AMD EPYC)."]}